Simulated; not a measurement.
{"formula": "Cs3NaBe2Cl8", "space_group": "P-3m1", "property": "effective masses", "method": {"name": "r²SCAN+rVV10 without spin–orbit coupling or phonons, as the bare bands' conductivity masses, averaged over each edge's carriers at 300 K", "program": "The DFT code and BoltzTraP2 26.3.1", "known_error": "We have no test on bands as narrow as its holes', whose masses depend strongly on the functional, and whose real carriers often hop as small polarons, while in our tests the electrons' masses of 12 semiconductors were 8% off HSE06's."}, "notes": ["A carrier's mass is the harmonic mean over directions.", "The distance to the next band is the least at one k-point, among the states within 0.1 eV of the edge.", "The remaining notes are on the crystal's structure and ground state.", "The gap of a halide in r²SCAN+rVV10 is typically 25 to 35% too narrow, by our tests."], "values": {"electron_mass_mₑ": 0.41, "electron_density_of_states_mass_mₑ": 0.41, "effective_density_of_conduction_states_at_300_K_per_cm3": 6.5e+18, "conduction_bottom_at": "Γ", "distance_to_the_next_conduction_band_eV": 0.58, "hole_mass_mₑ": 8.4, "hole_masses_by_direction_mₑ": {"in the ab plane": 16, "along c": 4.3}, "hole_density_of_states_mass_mₑ": 11, "effective_density_of_valence_states_at_300_K_per_cm3": 9.1e+20, "valence_top_at": "K", "distance_to_the_next_valence_band_eV": 0.0}, "structure": {"cell": {"a": 7.037, "c": 9.193}, "sites": [["Cs", "1a", 0, 0, 0], ["Cs", "2d", "1/3", "2/3", 0.347], ["Na", "1b", 0, 0, 0.5], ["Be", "2d", "1/3", "2/3", 0.7677], ["Cl", "2d", "1/3", "2/3", 0.9818], ["Cl", "6i", 0.1767, 0.8233, 0.6851]], "relaxed_in": "r²SCAN+rVV10", "starting_structure": "a calculated one, made by putting other elements into a structure from the Materials Project or the Crystallography Open Database and relaxing it with the learned potential PET-OMat"}, "ground_state": {"method": "r²SCAN+rVV10", "program": "dft", "energy_above_hull_meV_per_atom": 11, "magnetic_order": "none"}, "run_times": {"this_property": ["r²SCAN+rVV10 single point with band energies, 5 runs (14 atoms, 36 k-points): from 4 s (bands at 24 k-points) to 22 s (bands at 320 k-points) on 16 vCPUs, summing to 66 s.", "r²SCAN+rVV10 single point with band energies (14 atoms, 36 k-points, bands at 3 k-points): 6 s on 4 vCPUs (AMD EPYC).", "BoltzTraP2, band interpolation and Boltzmann transport (14 atoms, 8 bands, 208 irreducible k-points): 9 s on 4 vCPUs (AMD EPYC).", "Together these used 19 vCPU-minutes."]}}